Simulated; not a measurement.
{"formula": "AuSn2", "space_group": "Pnnm", "property": "relaxed structure and formation energy", "method": {"name": "r²SCAN", "program": "our DFT code", "known_error": "On alloys and other crystals with few anions or none in our tests, it missed measured formation enthalpies by 0.05 eV per atom and volumes by 1.5% on average. Its competing phases and elements may have used any of our builds. Put on one zero, their energies agreed within 0.13 meV per atom in nine of ten, but about one magnetic run in fifty ended in another state."}, "notes": ["The values with spin–orbit coupling rest on a further run, with no atom moved. All the others leave it out. In our tests on six compounds, our DFT code and VASP differed by 0.01 eV per atom on average in the coupling's effect on the formation energy.", "The hull is built from a list of measured and predicted phases of these elements, in the same method. Most of those were relaxed by a learned potential and then loosely by DFT, which in a few left the potential's cell as it was.", "In our tests the cohesive energies of 22 transition metals missed by 0.4 eV per atom on average, and a compound carries its elements' errors in proportion.", "The states at the Fermi level are averaged over about 0.1 eV.", "The formation energy is relative to fcc Au and grey Sn.", "r²SCAN puts grey tin, the reference for Sn, about 0.1 eV per atom too far below white tin, the metal (against the real difference in Mehl et al., arXiv:2010.07168). So a metal's formation energy can be about 0.1 eV too high for each Sn atom, as our fit to measured intermetallics also finds, with a wide scatter. That changes its energy above the hull only where elemental Sn is a competing phase."], "values": {"formation_energy_eV_per_atom": -0.096, "energy_above_hull_meV_per_atom": 0, "cohesive_energy_eV_per_atom": 3.41, "band_gap_eV": 0.0, "states_at_fermi_level_per_eV_per_atom": 0.31, "unenhanced_sommerfeld_coefficient_mJ_per_K2_per_mol_of_atoms": 0.74, "density_g_per_cm3": 9.5, "volume_Å3_per_atom": 25.3, "magnetic_order": "none", "formation_energy_with_spin_orbit_eV_per_atom": -0.113, "band_gap_with_spin_orbit_eV": 0.0, "states_at_fermi_level_with_spin_orbit_per_eV_per_atom": 0.31, "dimensions_of_bonding": 3, "is_polar": false, "nearest_neighbours_Å": {"Au–Sn": 2.74}, "neighbours": {"Au": "6 Sn (2 at 2.74 and 4 at 2.77 Å) [octahedron, angles 86 to 94°]", "Sn": "3 Au (1 at 2.74 and 2 at 2.77 Å) and 1 Sn at 2.90 Å"}, "shortest_distances_of_other_pairs_Å": {"Au–Au": 3.88}, "lowest_mixture_of_other_formulas": [{"formula": "Au2Sn3", "space_group": "Pnma", "share_of_atoms": 0.833, "formation_energy_eV_per_atom": -0.115, "structure_is_from": "our own calculations"}, {"formula": "Sn", "share_of_atoms": 0.167}], "energy_above_that_mixture_meV_per_atom": 0}, "measured": ["Measured on AuSn2 (Pbca): band gap 0 eV (a metal, no gap).", "Measured on AuSn2 (Pbca): density 10.168 g/cm³ (296.9 K, specific gravity of alloy at this composition).", "Measured on AuSn2 (ε, orthorhombic, Pbca): density 10.07 g/cm³.", "Measured on AuSn2 (Pbca): formation enthalpy -42.5 kJ/mol (by solution calorimetry).", "Measured on AuSn2 (Pbca): formation enthalpy -42.5 kJ/mol, or -0.147 eV per atom (by solution calorimetry).", "Measured on Sn2Au (Pbca): volume 23.88 Å³/atom (diffraction).", "Measured on Sn2Au (Pbca): volume 23.72 Å³/atom (diffraction)."], "structure": {"cell": {"a": 5.613, "b": 6.979, "c": 3.875}, "sites": [["Au", "2a", 0, 0, 0], ["Sn", "4g", 0.1928, 0.3612, 0]], "relaxed_in": "r²SCAN", "before_relaxation": {"source": "a calculated one from the Alexandria database", "space_group": "Pnnm", "cell": {"a": 5.79, "b": 6.93, "c": 3.923}, "sites": [["Au", "2a", 0, 0, 0], ["Sn", "4g", 0.1977, 0.3652, 0]]}}, "notes_on_the_results": {"notes": ["DFT reaches this structure both by itself and after a learned potential has taken the relaxation's first steps. No distortion of lower symmetry was looked for, except any that an order of spins or orbitals brings, so the crystal may be unstable against one.", "Another structure of this formula, a measured one (COD 7209398) in space group Pbca, lies 9 meV per atom above the crystal.", "No lower state came from starting with parallel spins."]}, "run_times": {"relaxation_and_ground_state": ["The learned potential PET-MAD, first guess at the structure, which DFT may not use (6 atoms): 12 s on 4 vCPUs (AMD EPYC).", "Our DFT code, r²SCAN single point, 6 runs (6 atoms): from 7 s (210 k-points, light settings) to 18 s (576 k-points) on 4 vCPUs (AMD EPYC), summing to 63 s.", "Our DFT code, r²SCAN relaxation, 2 runs (6 atoms): 14 s (90 k-points, 7 steps) and 31 s (240 k-points, 11 steps) on 4 vCPUs (AMD EPYC).", "Our DFT code, r²SCAN relaxation (6 atoms, 576 k-points, 7 steps): 15 s on 16 vCPUs (AMD EPYC).", "Our DFT code, r²SCAN single point with band energies (6 atoms, 280 k-points, bands at 256 k-points): 8 s on 16 vCPUs (AMD EPYC).", "Our DFT code, r²SCAN single point with density of states (6 atoms, 160 k-points, 1,280-point k-mesh for the density of states): 14 s on 4 vCPUs (AMD EPYC).", "Our DFT code, r²SCAN+SOC single point with density of states (6 atoms, 160 k-points, 1,280-point k-mesh for the density of states): 26 s on 16 vCPUs (AMD EPYC).", "Together these used 22 vCPU-minutes."]}}